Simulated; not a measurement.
{"title": "Infrared bands before and after a step. First ligand exchange, on β-Si₃N₄(10-10) with 4.5 NH₂ and 4.5 NH per nm²: HfCl₄ binds at N–H and loses Cl as HCl", "sort": "first ligand exchange", "process": "Steps of this sort occur in a precursor's half-cycle of atomic layer deposition. These molecules and this surface are one of many combinations that were calculated for comparison, and need not be a working process.", "equation": "N–H* + HfCl₄ → N–HfCl₃* + HCl", "notation": "A star marks what is bound to the surface.", "surface": "β-Si₃N₄(10-10) with 4.5 NH₂ and 4.5 NH per nm²", "molecules": ["HfCl₄, hafnium tetrachloride", "HCl, hydrogen chloride"], "series": [{"series": "on several surfaces: HfCl₄ binds at X–H and loses Cl as HCl", "what_changes": "the surface", "here": "β-Si₃N₄(10-10) with 4.5 NH₂ and 4.5 NH per nm²"}, {"series": "on β-Si₃N₄(10-10) with 4.5 NH₂ and 4.5 NH per nm²: MCl₄ binds at N–H and loses Cl as HCl", "what_changes": "the central atom M", "here": "Hf"}, {"series": "on β-Si₃N₄(10-10) with 4.5 NH₂ and 4.5 NH per nm²: HfL₄ binds at N–H and loses L as HL", "what_changes": "the ligand L", "here": "Cl"}], "method": {"structures": "The slab was cut from the bulk crystal, with six planes of Si. Its lowest layers are held at the bulk's places, and their cut bonds are capped with H. Its top was annealed with the learned potential PET-MAD-S 1.6, and r²SCAN+rVV10 then chose among several forms. The cell has r²SCAN+rVV10's own lattice constants. A learned potential (or in a few steps a rule) proposed the step's product, and r²SCAN+rVV10 in our DFT code relaxed it and the surface before the step. Lower forms may exist. The periodic cell is 11.56 by 11.56 Å at 98°, with about 10 Å of vacuum along z. For this record each method relaxed all but the 48 held atoms again, in that same cell, by our quasi-Newton optimiser on VASP's forces, to 0.015 eV/Å unless a doubt says otherwise.", "dft": "Plane-wave PAW DFT in VASP 6.6.1, with a cutoff of 520 eV, the Γ point alone, Gaussian smearing of 0.01 eV, a dipole correction, and no spin unless a note says so. A value is r²SCAN+rVV10's unless it names another method.", "vibrations": "Each method's force constants are from central differences of its forces, at ±0.03 Å, or ±0.015 Å for an H on C, N, O, F or another H. Only the atoms whose positions are listed move: the added and the reacting groups, some other groups whose bond to H the step stretches, shortens or turns, and some of the atoms that hold them. The others are held in place, and atoms that a translation of the slab relates share their constants.", "bands": "A band gathers nearby modes with one assignment, and gives their summed intensity and their mean wavenumber, weighted by the intensities of r²SCAN+rVV10's modes. Another method's modes, and those with every moving H replaced by D, are matched by overlap, and left out where that is poor. Modes under 300 cm⁻¹ aren't given, nor the slab's own, nor most that are dark because like groups move out of phase. A band's coupling is the kinetic energy that the held neighbours would have as free masses, as a share of its own. It's stated from 4%, where the band is less sure, and the band is left out from 8%, or from 30% for a ligand's own motion. Some that are given still lie among the slab's own phonons, and would mix with them.", "assignments": "Our code makes the assignments, by each bond's share of the potential energy and the bends' kinetic energies. Shares are rough for bends, and for bonds in a ring or a bridge, so a name with a share under half is unsure too. “On” lists a group's bonded neighbours, and a dash says nothing of a bond's order. Symmetric and antisymmetric compare a bridge's bonds to like atoms, and otherwise the like bonds of the atom that is named first. A group is called hydrogen-bonded if its H points towards a C, N, O or F within 2.2 Å, and weakly so within 2.6 Å. Those limits are 2.3 and 2.9 Å for a heavier chalcogen or halogen, and 1.8 and 2.05 Å for a hydride. A force constant is the Cartesian one between the bond's two atoms, along the bond, and not a valence one.", "intensities": "An intensity is the usual double-harmonic one, per mole of cells, for only the named directions of the field. The normal one is from the slope of the whole cell's dipole, so it includes the slab's screening, and is that for a field in the vacuum. That slope is found from the forces in fields of ±0.1 V/Å in PBEsol, and otherwise from the displacements. The in-plane one sums both directions, from PBEsol's Born charges by perturbation theory, with no dipole correction. These are rough on so few k-points, and what their sum misses zero by is taken off the slab's own heavy atoms. ", "anharmonicity": "“With anharmonicity” is an estimate for stretches of H, which takes each bond as a Morse oscillator whose exponent is from DFT's forces at ±0.06 Å, with one exponent for all of a carbon's H. It's rough for hydrogen-bonded groups."}, "known_errors": ["Against 27 measured bands of groups on oxides and nitrides, mostly as powders or films, r²SCAN+rVV10's wavenumbers (with anharmonicity for stretches of H, and otherwise harmonic) are a median 1.5% off, or 27 cm⁻¹, with 11 too high. 25 are within 6%, and the worst is 9% off. Of 24 differences of 20 cm⁻¹ or more between like bands, 19 have the right sign, and their median error is 60%. 2 more measured bands couldn't be matched with a calculated one. 1 hadn't finished, and couldn't turn the verdict. That missed our marks, which were a median of 2.5%, nine in ten within 6%, four signs in five, and differences to 50%.", "Intensities weren't checked on surfaces. In 21 measured bands of 8 small gases, r²SCAN+rVV10's are a median 18% off, and lie between 0.7 and 1.6 times the measured ones, which are themselves unsure by 10 to 20%.", "The former's intensities of over 10 km/mol changed by a median of under 1% (at most 87%).", "The former's intensities of over 10 km/mol changed by a median 3% (at most 25%).", "Wavenumbers are unscaled, and are for this one structure at rest, with its periodic images moving in phase. Overtones, Fermi resonances, line widths, temperature, other conformers and sites, and coupling to groups that are held are all left out."], "before_the_step": {"moving_atoms": "Si₆N₁₁H₁₇", "modes_given": "46 of 102", "bands": [{"assignment": "antisymmetric N–H stretch of hydrogen-bonded NH₂ on Si", "at": "N103 N104 N105 N106 N107 N108", "modes": 6, "harmonic_per_cm": {"r²SCAN+rVV10": 3532, "rev-vdW-DF2": 3419, "PBEsol": 3439}, "with_anharmonicity_per_cm": 3371, "harmonic_with_D_per_cm": 2597, "normal_intensity_km_per_mol": {"r²SCAN+rVV10": 0.1, "rev-vdW-DF2": 0.3, "PBEsol": 3.2}, "bond_Å": {"r²SCAN+rVV10": 1.015, "rev-vdW-DF2": 1.025, "PBEsol": 1.027}, "force_constant_eV_per_Å2": 40.3}, {"assignment": "N–H stretch of NH on two Si", "at": "N73 N74 N75 N76 N77", "modes": 5, "harmonic_per_cm": {"r²SCAN+rVV10": 3523, "rev-vdW-DF2": 3412, "PBEsol": 3393}, "with_anharmonicity_per_cm": 3365, "harmonic_with_D_per_cm": 2574, "bond_Å": {"r²SCAN+rVV10": 1.013, "rev-vdW-DF2": 1.023, "PBEsol": 1.027}, "force_constant_eV_per_Å2": 41.1}, {"assignment": "symmetric N–H stretch of hydrogen-bonded NH₂ on Si", "at": "N103 N104 N105 N106 N107 N108", "modes": 6, "harmonic_per_cm": {"r²SCAN+rVV10": 3420, "rev-vdW-DF2": 3301, "PBEsol": 3260}, "range_per_cm": [3420, 3432], "with_anharmonicity_per_cm": 3253, "harmonic_with_D_per_cm": 2478, "bond_Å": {"r²SCAN+rVV10": 1.017, "rev-vdW-DF2": 1.027, "PBEsol": 1.032}, "force_constant_eV_per_Å2": 39.5, "hydrogen_bond": "2.13 Å from H to N"}, {"assignment": "scissor of NH₂ on Si", "at": "N103 N104 N105 N106 N107 N108", "modes": 6, "harmonic_per_cm": {"r²SCAN+rVV10": 1582, "rev-vdW-DF2": 1538, "PBEsol": 1514}, "range_per_cm": [1582, 1606], "harmonic_with_D_per_cm": 1179}, {"assignment": "bend of NH on two Si", "at": "N73 N74 N75 N76 N77", "modes": 5, "harmonic_per_cm": {"r²SCAN+rVV10": 1168, "rev-vdW-DF2": 1139, "PBEsol": 1134}, "range_per_cm": [1153, 1170], "harmonic_with_D_per_cm": 973}, {"assignment": "rock of NH₂ on Si", "at": "N103 N104 N105 N106 N107 N108", "modes": 6, "harmonic_per_cm": {"r²SCAN+rVV10": 943, "rev-vdW-DF2": 930, "PBEsol": 932}, "range_per_cm": [926, 943], "harmonic_with_D_per_cm": 730, "normal_intensity_km_per_mol": {"r²SCAN+rVV10": 4.4, "rev-vdW-DF2": 1.2, "PBEsol": 0.3}}, {"assignment": "Si–N stretch of NH₂ on Si", "at": "N103 N104 N105 N106 N107 N108", "share_percent": 77, "mixed_with": "motion of the slab's own bonds (12%)", "modes": 6, "harmonic_per_cm": {"r²SCAN+rVV10": 863, "rev-vdW-DF2": 839, "PBEsol": 845}, "range_per_cm": [797, 865], "by_field_per_cm": {"normal": 865, "in_plane": 858}, "harmonic_with_D_per_cm": 832, "bond_Å": {"r²SCAN+rVV10": 1.729, "rev-vdW-DF2": 1.742, "PBEsol": 1.738}, "force_constant_eV_per_Å2": 19.7}, {"assignment": "wag of NH₂ on Si", "at": "N103 N104 N105 N106 N107 N108", "share_percent": 70, "mixed_with": "motion of the slab's own bonds (14%)", "coupling_percent": 5, "modes": 6, "harmonic_per_cm": {"r²SCAN+rVV10": 697, "rev-vdW-DF2": 695, "PBEsol": 714}, "range_per_cm": [697, 731]}], "strongest_left_out_for_their_coupling": ["bend of NH on two Si", "antisymmetric Si–N stretch of NH on two Si", "symmetric Si–N stretch of NH on two Si", "torsion of NH₂ on Si"], "agreement": "rev-vdW-DF2's wavenumbers lie a mean 2.4% below r²SCAN+rVV10's, and it agrees on the order of 4 of 4 pairs of bands 20 to 200 cm⁻¹ apart. PBEsol's wavenumbers lie a mean 2.4% below r²SCAN+rVV10's, and it agrees on the order of 4 of 4 pairs of bands 20 to 200 cm⁻¹ apart."}, "after_the_step": {"moving_atoms": "HfSi₆N₁₁H₁₆Cl₃", "modes_given": "42 of 111", "bands": [{"assignment": "antisymmetric N–H stretch of NH₂ on Si", "at": "N107 N108", "modes": 2, "harmonic_per_cm": {"r²SCAN+rVV10": 3611, "rev-vdW-DF2": 3503, "PBEsol": 3529}, "range_per_cm": [3607, 3611], "with_anharmonicity_per_cm": 3454, "harmonic_with_D_per_cm": 2662, "normal_intensity_km_per_mol": {"r²SCAN+rVV10": 0.0, "rev-vdW-DF2": 0.0, "PBEsol": 0.2}, "bond_Å": {"r²SCAN+rVV10": 1.01, "rev-vdW-DF2": 1.02, "PBEsol": 1.02}, "force_constant_eV_per_Å2": 42.2}, {"assignment": "N–H stretch of NH on two Si", "at": "N76 N77", "modes": 2, "harmonic_per_cm": {"r²SCAN+rVV10": 3565, "rev-vdW-DF2": 3461, "PBEsol": 3439}, "with_anharmonicity_per_cm": 3406, "harmonic_with_D_per_cm": 2606, "bond_Å": {"r²SCAN+rVV10": 1.01, "rev-vdW-DF2": 1.02, "PBEsol": 1.022}, "force_constant_eV_per_Å2": 42.5}, {"assignment": "antisymmetric N–H stretch of hydrogen-bonded NH₂ on Si", "at": "N105", "modes": 1, "harmonic_per_cm": {"r²SCAN+rVV10": 3538, "rev-vdW-DF2": 3426, "PBEsol": 3435}, "with_anharmonicity_per_cm": 3377, "harmonic_with_D_per_cm": 2606, "normal_intensity_km_per_mol": {"r²SCAN+rVV10": 0.3, "rev-vdW-DF2": 0.6, "PBEsol": 6.1}, "bond_Å": {"r²SCAN+rVV10": 1.015, "rev-vdW-DF2": 1.025, "PBEsol": 1.028}, "force_constant_eV_per_Å2": 40.3, "hydrogen_bond": "2.19 Å from H to N"}, {"assignment": "symmetric N–H stretch of NH₂ on Si", "at": "N107 N108", "modes": 2, "harmonic_per_cm": {"r²SCAN+rVV10": 3517, "rev-vdW-DF2": 3410, "PBEsol": 3431}, "range_per_cm": [3511, 3517], "with_anharmonicity_per_cm": 3359, "harmonic_with_D_per_cm": 2543, "bond_Å": {"r²SCAN+rVV10": 1.011, "rev-vdW-DF2": 1.02, "PBEsol": 1.021}, "force_constant_eV_per_Å2": 42.1}, {"assignment": "antisymmetric N–H stretch of weakly hydrogen-bonded NH₂ on Si", "at": "N106", "modes": 1, "harmonic_per_cm": {"r²SCAN+rVV10": 3507, "rev-vdW-DF2": 3398, "PBEsol": 3397}, "with_anharmonicity_per_cm": 3346, "harmonic_with_D_per_cm": 2581, "normal_intensity_km_per_mol": {"r²SCAN+rVV10": 0.4, "rev-vdW-DF2": 0.0, "PBEsol": 0.0}, "bond_Å": {"r²SCAN+rVV10": 1.017, "rev-vdW-DF2": 1.027, "PBEsol": 1.03}, "force_constant_eV_per_Å2": 39.5, "hydrogen_bond": "2.21 Å from H to N"}, {"assignment": "N–H stretch of weakly hydrogen-bonded NH on two Si", "at": "N73 N74 N75", "modes": 3, "harmonic_per_cm": {"r²SCAN+rVV10": 3488, "rev-vdW-DF2": 3379, "PBEsol": 3364}, "range_per_cm": [3470, 3514], "by_field_per_cm": {"normal": 3493, "in_plane": 3486}, "with_anharmonicity_per_cm": 3321, "harmonic_with_D_per_cm": 2550, "bond_Å": {"r²SCAN+rVV10": 1.014, "rev-vdW-DF2": 1.024, "PBEsol": 1.027}, "force_constant_eV_per_Å2": 40.7, "hydrogen_bond": "2.50 Å from H to Cl"}, {"assignment": "free N–H stretch of hydrogen-bonded NH₂ on Hf and Si", "at": "N104", "modes": 1, "harmonic_per_cm": {"r²SCAN+rVV10": 3473, "rev-vdW-DF2": 3369, "PBEsol": 3391}, "with_anharmonicity_per_cm": 3315, "harmonic_with_D_per_cm": 2538, "normal_intensity_km_per_mol": {"r²SCAN+rVV10": 0.4, "rev-vdW-DF2": 0.4, "PBEsol": 0.5}, "bond_Å": {"r²SCAN+rVV10": 1.018, "rev-vdW-DF2": 1.028, "PBEsol": 1.028}, "force_constant_eV_per_Å2": 39.6}, {"assignment": "symmetric N–H stretch of hydrogen-bonded NH₂ on Si", "at": "N105", "modes": 1, "harmonic_per_cm": {"r²SCAN+rVV10": 3450, "rev-vdW-DF2": 3342, "PBEsol": 3326}, "with_anharmonicity_per_cm": 3289, "harmonic_with_D_per_cm": 2495, "normal_intensity_km_per_mol": {"r²SCAN+rVV10": 1.9, "rev-vdW-DF2": 1.6, "PBEsol": 1.4}, "bond_Å": {"r²SCAN+rVV10": 1.015, "rev-vdW-DF2": 1.025, "PBEsol": 1.028}, "force_constant_eV_per_Å2": 40.2, "hydrogen_bond": "2.19 Å from H to N"}, {"assignment": "symmetric N–H stretch of weakly hydrogen-bonded NH₂ on Si", "at": "N106", "modes": 1, "harmonic_per_cm": {"r²SCAN+rVV10": 3430, "rev-vdW-DF2": 3323, "PBEsol": 3312}, "with_anharmonicity_per_cm": 3270, "harmonic_with_D_per_cm": 2481, "bond_Å": {"r²SCAN+rVV10": 1.018, "rev-vdW-DF2": 1.028, "PBEsol": 1.03}, "force_constant_eV_per_Å2": 39.5, "hydrogen_bond": "2.21 Å from H to N"}, {"assignment": "N–H stretch of hydrogen-bonded NH on Hf and Si", "at": "N103", "modes": 1, "harmonic_per_cm": {"r²SCAN+rVV10": 3400, "rev-vdW-DF2": 3285, "PBEsol": 3231}, "with_anharmonicity_per_cm": 3225, "harmonic_with_D_per_cm": 2484, "normal_intensity_km_per_mol": {"r²SCAN+rVV10": 0.4, "rev-vdW-DF2": 0.7, "PBEsol": 1.2}, "bond_Å": {"r²SCAN+rVV10": 1.021, "rev-vdW-DF2": 1.031, "PBEsol": 1.037}, "force_constant_eV_per_Å2": 38.3, "hydrogen_bond": "2.11 Å from H to N"}, {"assignment": "N–H stretch of hydrogen-bonded NH₂ on Hf and Si", "at": "N104", "modes": 1, "harmonic_per_cm": {"r²SCAN+rVV10": 3018, "rev-vdW-DF2": 2914, "PBEsol": 2813}, "with_anharmonicity_per_cm": 2781, "harmonic_with_D_per_cm": 2202, "normal_intensity_km_per_mol": {"r²SCAN+rVV10": 0.2, "rev-vdW-DF2": 0.2, "PBEsol": 0.3}, "bond_Å": {"r²SCAN+rVV10": 1.041, "rev-vdW-DF2": 1.052, "PBEsol": 1.062}, "force_constant_eV_per_Å2": 30.3, "hydrogen_bond": "1.82 Å from H to N"}, {"assignment": "scissor of NH₂ on Hf and Si", "at": "N104", "share_percent": 49, "mixed_with": "scissor of NH₂ on Si (46%)", "modes": 1, "harmonic_per_cm": {"r²SCAN+rVV10": 1601, "rev-vdW-DF2": 1557, "PBEsol": 1537}, "harmonic_with_D_per_cm": 1179}, {"assignment": "scissor of NH₂ on Si", "at": "N105 N106 N107 N108", "modes": 4, "harmonic_per_cm": {"r²SCAN+rVV10": 1577, "rev-vdW-DF2": 1532, "PBEsol": 1508}, "range_per_cm": [1558, 1582], "by_field_per_cm": {"normal": 1580, "in_plane": 1571}, "harmonic_with_D_per_cm": 1174}, {"assignment": "bend of NH on two Si", "at": "N73 N74 N75 N76 N77", "mixed_with": "antisymmetric Si–N stretch of NH on two Si (13%)", "modes": 5, "harmonic_per_cm": {"r²SCAN+rVV10": 1166, "rev-vdW-DF2": 1134, "PBEsol": 1133}, "range_per_cm": [1138, 1184], "harmonic_with_D_per_cm": 988}, {"assignment": "twist of NH₂ on Hf and Si", "at": "N104", "share_percent": 47, "mixed_with": "wag of NH₂ on Hf and Si (40%)", "modes": 1, "harmonic_per_cm": {"r²SCAN+rVV10": 1096, "rev-vdW-DF2": 1083, "PBEsol": 1092}, "harmonic_with_D_per_cm": 839}, {"assignment": "bend of NH on Hf and Si", "at": "N103", "share_percent": 74, "modes": 1, "harmonic_per_cm": {"r²SCAN+rVV10": 1018, "rev-vdW-DF2": 997, "PBEsol": 997}}, {"assignment": "wag of NH₂ on Hf and Si", "at": "N104", "share_percent": 57, "mixed_with": "twist of NH₂ on Hf and Si (28%)", "modes": 1, "harmonic_per_cm": {"r²SCAN+rVV10": 979, "rev-vdW-DF2": 959, "PBEsol": 946}, "harmonic_with_D_per_cm": 772}, {"assignment": "rock of NH₂ on Si", "at": "N105 N106", "modes": 2, "harmonic_per_cm": {"r²SCAN+rVV10": 929, "rev-vdW-DF2": 913, "PBEsol": 911}, "range_per_cm": [926, 933], "harmonic_with_D_per_cm": 733}, {"assignment": "Si–N stretch of NH on Hf and Si", "at": "N103", "share_percent": 47, "mixed_with": "Si–N stretch of NH₂ on Si (24%)", "modes": 1, "harmonic_per_cm": {"r²SCAN+rVV10": 885, "rev-vdW-DF2": 862, "PBEsol": 868}, "bond_Å": {"r²SCAN+rVV10": 1.708, "rev-vdW-DF2": 1.72, "PBEsol": 1.716}, "force_constant_eV_per_Å2": 19.7}, {"assignment": "rock of NH₂ on Si", "at": "N107 N108", "share_percent": 50, "coupling_percent": 4, "modes": 2, "harmonic_per_cm": {"r²SCAN+rVV10": 872, "rev-vdW-DF2": 853, "PBEsol": 850}, "range_per_cm": [842, 874]}, {"assignment": "Si–N stretch of NH₂ on Si", "at": "N105 N106 N107 N108", "modes": 2, "harmonic_per_cm": {"r²SCAN+rVV10": 804, "rev-vdW-DF2": 779, "PBEsol": 786}, "range_per_cm": [800, 814], "harmonic_with_D_per_cm": 773, "bond_Å": {"r²SCAN+rVV10": 1.73, "rev-vdW-DF2": 1.743, "PBEsol": 1.74}, "force_constant_eV_per_Å2": 19.8}, {"assignment": "wag of NH₂ on Si", "at": "N106", "share_percent": 64, "modes": 1, "harmonic_per_cm": {"r²SCAN+rVV10": 767, "rev-vdW-DF2": 755, "PBEsol": 763}}, {"assignment": "wag of NH₂ on Si", "at": "N105", "share_percent": 55, "mixed_with": "bend of NH on Hf and Si (18%); motion of the slab's own bonds (15%)", "modes": 1, "harmonic_per_cm": {"r²SCAN+rVV10": 729, "rev-vdW-DF2": 724, "PBEsol": 738}}, {"assignment": "Si–N stretch of NH₂ on Hf and Si", "at": "N104", "share_percent": 61, "mixed_with": "rock of NH₂ on Hf and Si (16%)", "modes": 1, "harmonic_per_cm": {"r²SCAN+rVV10": 716, "rev-vdW-DF2": 699, "PBEsol": 709}, "bond_Å": {"r²SCAN+rVV10": 1.797, "rev-vdW-DF2": 1.809, "PBEsol": 1.8}, "force_constant_eV_per_Å2": 12.4}, {"assignment": "Hf–Cl stretch of Cl on Hf", "at": "Cl123", "share_percent": 46, "mixed_with": "wag of NH₂ on Si (17%)", "coupling_percent": 21, "modes": 2, "harmonic_per_cm": {"r²SCAN+rVV10": 381, "rev-vdW-DF2": 374, "PBEsol": 381}, "range_per_cm": [376, 384], "harmonic_with_D_per_cm": 379, "bond_Å": {"r²SCAN+rVV10": 2.322, "rev-vdW-DF2": 2.33, "PBEsol": 2.317}, "force_constant_eV_per_Å2": 15.0}, {"assignment": "Hf–Cl stretch of Cl on Hf", "at": "Cl124 Cl125", "share_percent": 60, "coupling_percent": 22, "modes": 1, "harmonic_per_cm": {"r²SCAN+rVV10": 306, "rev-vdW-DF2": 296, "PBEsol": 302}, "normal_intensity_km_per_mol": {"r²SCAN+rVV10": 0.3, "rev-vdW-DF2": 0.2, "PBEsol": 0.9}, "bond_Å": {"r²SCAN+rVV10": 2.438, "rev-vdW-DF2": 2.45, "PBEsol": 2.433}, "force_constant_eV_per_Å2": 7.8}], "strongest_left_out_for_their_coupling": ["antisymmetric Si–N stretch of NH on two Si", "symmetric Si–N stretch of NH on two Si", "torsion of NH₂ on Si", "wag of NH₂ on Si", "rock of NH₂ on Hf and Si", "bend of NH on two Si"], "agreement": "rev-vdW-DF2's wavenumbers lie a mean 2.6% below r²SCAN+rVV10's, and it agrees on the order of 75 of 75 pairs of bands 20 to 200 cm⁻¹ apart. PBEsol's wavenumbers lie a mean 2.5% below r²SCAN+rVV10's, and it agrees on the order of 75 of 75 pairs of bands 20 to 200 cm⁻¹ apart."}, "difference_spectrum": {"about": "r²SCAN+rVV10's harmonic spectrum of the moving groups alone, after the step less before, for a field along the normal, with Gaussian lines 20 cm⁻¹ wide at half height. These are its largest peaks above 1060 cm⁻¹ that come from the bands given, each as the km/mol of one line of the same height. A band that only shifts makes a loss beside a gain, though one of the two can be too low or too weak to be listed. Gases aren't included. Nor are any groups that were held, whose intensities can change by as much or more, as an adsorbate screens or turns them.", "peaks": [{"per_cm": 3565, "mostly": "N–H stretch of NH on two Si"}, {"per_cm": 3534, "mostly": "N–H stretch of NH on two Si"}, {"per_cm": 3512, "mostly": "N–H stretch of weakly hydrogen-bonded NH on two Si"}, {"per_cm": 3496, "mostly": "N–H stretch of weakly hydrogen-bonded NH on two Si"}, {"per_cm": 3470, "mostly": "N–H stretch of weakly hydrogen-bonded NH on two Si"}, {"per_cm": 3419, "mostly": "symmetric N–H stretch of hydrogen-bonded NH₂ on Si"}, {"per_cm": 1604, "mostly": "scissor of NH₂ on Hf and Si"}, {"per_cm": 1582, "mostly": "scissor of NH₂ on Si"}, {"per_cm": 1168, "mostly": "bend of NH on two Si"}, {"per_cm": 1146, "mostly": "bend of NH on two Si"}, {"per_cm": 1096, "mostly": "twist of NH₂ on Hf and Si"}], "held_groups": "By PBEsol's forces in fields of ±0.1 V/Å, and with each bond as a local mode, the held bonds' stretches' summed normal intensity goes from 3 to 3 km/mol for 1 N–H."}, "run_times": ["r²SCAN+rVV10 relaxation in VASP, after a rough warm-up in PBEsol, 2 runs (120 to 123 atoms): 455 to 2,165 s each on 32 vCPUs (AMD EPYC).", "r²SCAN+rVV10 force constants and dipole derivatives by finite differences in VASP, after a rough warm-up in PBEsol, 17 runs (120 to 123 atoms): 661 to 4,788 s each on 32 vCPUs (AMD EPYC, Intel Xeon).", "rev-vdW-DF2 relaxation in VASP, after a rough warm-up in PBEsol, 2 runs (120 to 123 atoms): 601 to 728 s each on 16 vCPUs (AMD EPYC).", "rev-vdW-DF2 force constants and dipole derivatives by finite differences in VASP, after a rough warm-up in PBEsol, 14 runs (120 to 123 atoms): 666 to 5,326 s each on 16 vCPUs (AMD EPYC, Intel Xeon).", "PBEsol relaxation in VASP, after a rough warm-up in PBEsol, 2 runs (120 to 123 atoms): 315 to 1,922 s each on 16 vCPUs (AMD EPYC).", "PBEsol force constants and dipole derivatives by finite differences in VASP, after a rough warm-up in PBEsol, 14 runs (120 to 123 atoms): 389 to 2,743 s each on 16 vCPUs (AMD EPYC, Intel Xeon).", "PBEsol Born charges by perturbation theory in VASP, after a rough warm-up in PBEsol, 2 runs (120 to 123 atoms): 2,741 to 5,931 s each on 16 vCPUs (AMD EPYC).", "PBEsol forces in two fields along the normal in VASP, after a rough warm-up in PBEsol, 2 runs (120 to 123 atoms): 259 to 321 s each on 16 vCPUs (AMD EPYC)."]}